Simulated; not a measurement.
{"formula": "Mg5ZnO6", "space_group": "C2/m", "property": "point defect", "of": {"defect": "interstitial H"}, "method": {"name": "DD-RSH-CAM supercell at one k-point, with the atoms held where r²SCAN left them after a search in PBEsol, and corrected for its size", "program": "VASP 6.6.1, with our DFT code for the band gap and the permittivities, and pydefect 0.10.1 for the correction"}, "notes": ["Charges from +1 to −1 were calculated, in a supercell of 96 atoms whose images lie 10.3 Å apart. There, at one mean-value k-point, away from Γ, VASP relaxed twelve defect structures with PBEsol, and then, with r²SCAN, the best at each charge that the defect held. A relaxation stops, often at its first step in the second functional, once it is predicted to gain under 4 meV more in the first or 8 meV in the second, and that gain is counted. One that runs out of steps may have up to 50 meV left. The size correction (after Kumagai and Oba) uses a static permittivity of 11.3 to 11.4 by axis.", "VASP then ran DD-RSH-CAM on four of the defect's structures and on the perfect cell, with the atoms held. Those are the states that were stable in r²SCAN or might become so, and the hybrid hasn't tested any other charge. The valence-band top is the perfect cell's highest level, moved by r²SCAN's step from its k-point to the true top, and the gap of 7.4 eV is DD-RSH-CAM's by our DFT code. DD-RSH-CAM's share of exact exchange falls from 100% at short range to 31% at long range, which is the inverse of the crystal's electronic permittivity, and is half way between at 0.3 Å.", "Only its likeliest places were calculated, so a lower one may have been missed. Only the nearest neighbours are listed, so longer bonds may be left out.", "In our tests on nine oxides of Zn, Cd or main-group metals, DD-RSH-CAM's gap was always wider than the measured one, by 0.7 eV on average. So this gap may be too wide, and levels may lie nearer one edge or both than is given.", "The remaining notes are on the crystal's structure and ground state.", "The gap in r²SCAN is typically 20 to 30% too narrow, by our tests."], "caution": "Some of these results are doubtful; see the notes after them.", "values": {"host_band_gap_eV": 7.44, "stable_charges": [1, -1], "transition_levels": [{"charges": "+1/-1", "above_valence_band_eV": 5.74, "below_conduction_band_eV": 1.7}]}, "structure": {"cell": {"a": 5.164, "b": 8.94, "c": 5.163, "beta": 109.51}, "sites": [["Mg", "2a", 0, 0, 0], ["Mg", "4g", 0, 0.3346, 0], ["Mg", "4h", 0, 0.1669, 0.5], ["Zn", "2d", 0, 0.5, 0.5], ["O", "4i", 0.2467, 0, 0.7535], ["O", "8j", 0.2472, 0.1687, 0.2479]], "relaxed_in": "r²SCAN", "starting_structure": "a calculated one from the Alexandria database"}, "ground_state": {"method": "r²SCAN", "program": "our DFT code", "energy_above_hull_meV_per_atom": 15, "magnetic_order": "none"}, "notes_on_the_results": {"notes": ["As the Fermi level rises through the gap, the defect's charge goes from +1 to −1. (+1/−1) lies 5.74 eV above the valence-band top and 1.70 eV below the conduction-band bottom. It takes more than one electron at once (negative U), and there the charge 0 lies 0.76 eV higher.", "Counting from the valence-band top, the study from r²SCAN's energies, in HSE06's gap of 5.5 eV, has (+1/0) at 3.98 eV; (0/−1) unsettled at 4.77 eV. That puts (+1/0) 1.53 eV below HSE06's conduction-band bottom. That study's energy at a charge of 0 isn't plain r²SCAN's, whose self-interaction tends to spread a carrier. The trapped electron's energy is taken from its orbital, as calculated in the same structure without that carrier. Not all of that study's levels are settled.", "At a charge of +1, it has 1 O at 0.96 Å. At a charge of −1, it has 1 Zn at 1.52 Å and 3 Mg at 1.89 Å.", "With self-interaction taken out, the study in r²SCAN traps an electron 1.53 eV from the conduction-band bottom, at a charge of 0. Methods can differ by half an eV or more on such a carrier, even on one structure."], "on_the_method": {"known_error": "This sort of defect wasn't checked systematically, but donors' levels deeper than 0.1 eV were 0.4 eV from measured ones on average, and anion vacancies' 0.2 eV."}}, "run_times": {"this_property": ["Our DFT code, r²SCAN DFPT permittivity and Born charges with their ground state (12 atoms, 84 k-points, further k-points of its own for the field's response): 10 s on 16 vCPUs (AMD EPYC).", "Our DFT code, RPA@r²SCAN dielectric matrix at one q-point with its ground state (12 atoms, 5 k-points, 1,008 empty bands, 150 eV screening cutoff): 6 s on 16 vCPUs (AMD EPYC).", "Our DFT code, DD-RSH-CAM single point (12 atoms, 60 k-points): 23 s on 16 vCPUs (AMD EPYC).", "Our DFT code, DD-RSH-CAM's screened stand-in single point with band energies (12 atoms, 60 k-points, bands at 2 k-points): 42 s on 16 vCPUs (AMD EPYC).", "Our DFT code, r²SCAN single point (12 atoms, 84 k-points): 6 s on 4 vCPUs (AMD EPYC).", "Our DFT code, HSE06 single point with band energies (12 atoms, 60 k-points, bands at 2 k-points): 35 s on 16 vCPUs (AMD EPYC).", "Our DFT code, r²SCAN single point with band energies (12 atoms, 192 k-points, bands at 4 k-points): 11 s on 4 vCPUs (AMD EPYC).", "Our DFT code, r²SCAN DFPT Γ-point phonons, permittivity and Born charges with their ground state (12 atoms, 84 k-points, further k-points of its own for the field's response): 22 s on 16 vCPUs (AMD EPYC).", "pydefect, finite-size charge corrections, 19 runs: 1 to 3 s each on 4 vCPUs, summing to 41 s.", "Its runs, timed or not, include those on the perfect crystal, and the semilocal search for the defect's structures."]}}